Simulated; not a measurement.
{"formula": "Tl2CeP2S7", "space_group": "P2_1/c", "property": "formation and cohesive energy", "units": {"formation energy": "eV per atom", "cohesive energy": "eV per atom"}, "notes": ["The measured volume is a single paper's, mostly at room temperature, and other papers' can differ from it by 1 or 2%.", "These energies are for 0 K, without zero-point motion, and without spin–orbit coupling unless their method names it.", "The starting structure is a measured one from the Crystallography Open Database, with 48 atoms in the primitive cell.", "Each ground state has the lowest of a few collinear magnetic orders, which needn't be the real crystal's.", "A method without structure_from relaxed the crystal itself. Its time sums all of its runs on this crystal, with any search of magnetic orders. A method with structure_from starts from that ground state, whose runs its time leaves out, and so does one with relaxed_again_from, which then relaxes the crystal by its own method. Runs on elements and free atoms, which many crystals share, are mostly left out too. Machines differ, so like runs' times can differ severalfold. K-points are counted before symmetry."], "notes_on_several_methods": [{"methods": ["LDA", "PBEsol", "vdW-DF-cx"], "note": "The ground state's runs didn't search the filling of the open d or f shell, so a state of lower energy, perhaps with a gap, may have been missed."}], "caution": "Some of these results are doubtful; see the notes after them.", "calculated": {"the local density approximation": [{"method": "LDA", "program": "our DFT code", "notes": ["Its PAW files were made for PBE, and in tests two programs' LDA formation energies typically differed by 0.01 eV per atom, and by 0.02 in oxides."], "values": {"formation energy": -0.717}, "volume_above_measured_percent": -7.7, "magnetic_order": "ferromagnetic, undecided", "vCPU_hours": 44, "longest_run": "Our DFT code, LDA relaxation (96 atoms, 48 k-points, spin-polarised, 2 steps): 30 min on 16 vCPUs (AMD EPYC)"}], "GGAs": [{"method": "BLYP", "program": "our DFT code", "caution": "Some of these results are doubtful; see the notes after them.", "values": {"formation energy": -0.792}, "volume_above_measured_percent": 28.9, "magnetic_order": "ferromagnetic, undecided", "vCPU_hours": 106, "longest_run": "Our DFT code, BLYP relaxation (48 atoms, 18 k-points, spin-polarised, 28 steps): 45 min on 32 vCPUs (AMD EPYC)"}, {"method": "PBE", "program": "VASP 6.6.1", "values": {"formation energy": -0.752}, "volume_above_measured_percent": 12.2, "magnetic_order": "ferromagnetic, undecided"}, {"method": "PBE", "program": "our DFT code", "values": {"formation energy": -0.754}, "volume_above_measured_percent": 12.2, "magnetic_order": "ferrimagnetic, undecided", "vCPU_hours": 79, "longest_run": "Our DFT code, PBE relaxation (96 atoms, 15 k-points, spin-polarised, 17 steps): 48 min on 16 vCPUs (Intel Xeon)", "notes_on_the_results": {"notes": ["Its ground state is ferrimagnetic by opposed spins, unequal in size or number, on sites that are all alike in the starting structure."]}}, {"method": "PBEsol", "program": "our DFT code", "values": {"formation energy": -0.727}, "volume_above_measured_percent": -1.4, "magnetic_order": "ferromagnetic, undecided", "vCPU_hours": 104, "longest_run": "Our DFT code, PBEsol relaxation (48 atoms, 96 k-points, spin-polarised, 2 steps): 74 min on 16 vCPUs (Intel Xeon)"}, {"method": "PBEsol", "program": "VASP 6.6.1", "values": {"formation energy": -0.724}, "volume_above_measured_percent": 0.1, "magnetic_order": "antiferromagnetic, undecided"}, {"method": "revPBE", "program": "our DFT code", "caution": "Some of these results are doubtful; see the notes after them.", "values": {"formation energy": -0.739}, "volume_above_measured_percent": 25.1, "magnetic_order": "ferromagnetic, undecided", "vCPU_hours": 76, "longest_run": "Our DFT code, revPBE relaxation (96 atoms, 15 k-points, spin-polarised, 11 steps): 60 min on 16 vCPUs (Intel Xeon)"}, {"method": "RPBE", "program": "our DFT code", "caution": "Some of these results are doubtful; see the notes after them.", "values": {"formation energy": -0.749}, "volume_above_measured_percent": 27.6, "magnetic_order": "ferromagnetic, undecided", "vCPU_hours": 105, "longest_run": "Our DFT code, RPBE relaxation (48 atoms, 32 k-points, spin-polarised, 5 steps): 58 min on 32 vCPUs (AMD EPYC)"}], "GGAs with dispersion forces": [{"method": "optB86b-vdW", "program": "VASP 6.6.1", "values": {"formation energy": -0.771}, "volume_above_measured_percent": -0.1, "magnetic_order": "ferromagnetic, undecided"}, {"method": "optB88-vdW", "program": "VASP 6.6.1", "values": {"formation energy": -0.8}, "volume_above_measured_percent": 2.1, "magnetic_order": "ferromagnetic, undecided"}, {"method": "PBE+D3", "program": "our DFT code", "caution": "Some of these results are doubtful; see the notes after them.", "values": {"formation energy": -0.779}, "volume_above_measured_percent": 0.4, "magnetic_order": "ferrimagnetic, undecided", "vCPU_hours": 39, "longest_run": "Our DFT code, PBE+D3 single point with band energies (48 atoms, 36 k-points, bands at 53 k-points, spin-polarised): 26 min on 16 vCPUs (Intel Xeon)", "notes_on_the_results": {"notes": ["D3's coefficients change steeply with this crystal's size, which may have given it a false cell, energy, modulus or magnetic order.", "Its ground state is ferrimagnetic by opposed spins, unequal in size or number, on sites that are all alike in the starting structure."]}}, {"method": "rev-vdW-DF2", "program": "VASP 6.6.1", "values": {"formation energy": -0.771}, "volume_above_measured_percent": 0.4, "magnetic_order": "ferromagnetic, undecided"}, {"method": "revPBE+D3", "program": "our DFT code", "caution": "Some of these results are doubtful; see the notes after them.", "values": {"formation energy": -0.821}, "volume_above_measured_percent": 2.3, "magnetic_order": "ferromagnetic, undecided", "vCPU_hours": 75, "longest_run": "Our DFT code, revPBE+D3 relaxation (48 atoms, 36 k-points, spin-polarised, 6 steps): 40 min on 32 vCPUs (Intel Xeon)", "notes_on_the_results": {"notes": ["D3's coefficients change steeply with this crystal's size, which may have given it a false cell, energy, modulus or magnetic order."]}}, {"method": "rVV10", "program": "VASP 6.6.1", "values": {"formation energy": -0.782}, "volume_above_measured_percent": 2.3, "magnetic_order": "ferromagnetic, undecided"}, {"method": "vdW-DF-cx", "program": "VASP 6.6.1", "values": {"formation energy": -0.753}, "volume_above_measured_percent": -2.2, "magnetic_order": "ferromagnetic, undecided"}, {"method": "vdW-DF2", "program": "VASP 6.6.1", "values": {"formation energy": -0.851}, "volume_above_measured_percent": 15.2, "magnetic_order": "antiferromagnetic"}, {"method": "vdW-DF3-opt2", "program": "VASP 6.6.1", "values": {"formation energy": -0.768}, "volume_above_measured_percent": -1.0, "magnetic_order": "antiferromagnetic"}], "meta-GGAs": [{"method": "MS2", "program": "VASP 6.6.1", "values": {"formation energy": -0.821}, "volume_above_measured_percent": 4.7, "magnetic_order": "antiferromagnetic, undecided"}, {"method": "OFR2", "program": "VASP 6.6.1", "notes": ["In our tests this functional took one or more elements, which it isn't run on, to energies that seem too low by over 0.1 eV per atom. A compound could do the same."], "values": {"formation energy": -0.813}, "volume_above_measured_percent": 1.8, "magnetic_order": "antiferromagnetic"}, {"method": "r²SCAN", "program": "our DFT code", "values": {"formation energy": -0.91, "cohesive energy": 3.88}, "volume_above_measured_percent": 5.3, "magnetic_order": "ferromagnetic, undecided", "vCPU_hours": 110, "longest_run": "Our DFT code, r²SCAN relaxation (48 atoms, 18 k-points, spin-polarised, 14 steps): 37 min on 32 vCPUs (AMD EPYC)"}, {"method": "r²SCAN", "program": "VASP 6.6.1", "values": {"formation energy": -0.911, "cohesive energy": 3.87}, "volume_above_measured_percent": 5.1, "magnetic_order": "ferromagnetic, undecided"}, {"method": "r²SCAN+D3", "program": "our DFT code", "caution": "Some of these results are doubtful; see the notes after them.", "values": {"formation energy": -0.912}, "volume_above_measured_percent": 1.1, "magnetic_order": "ferromagnetic, undecided", "vCPU_hours": 185, "longest_run": "Our DFT code, r²SCAN+D3 relaxation (48 atoms, 18 k-points, spin-polarised, 16 steps): 72 min on 32 vCPUs (Intel Xeon)", "notes_on_the_results": {"notes": ["D3's coefficients change steeply with this crystal's size, which may have given it a false cell, energy, modulus or magnetic order."]}}, {"method": "r²SCAN+D4", "program": "our DFT code", "values": {"formation energy": -0.928}, "volume_above_measured_percent": 2.4, "magnetic_order": "ferromagnetic, undecided", "vCPU_hours": 175, "longest_run": "Our DFT code, r²SCAN+D4 relaxation (48 atoms, 36 k-points, spin-polarised, 2 steps): 81 min on 32 vCPUs (AMD EPYC)"}, {"method": "r²SCAN+rVV10", "program": "our DFT code", "values": {"formation energy": -0.899, "cohesive energy": 4.04}, "volume_above_measured_percent": 0.2, "magnetic_order": "ferromagnetic, undecided", "vCPU_hours": 205, "longest_run": "Our DFT code, r²SCAN+rVV10 relaxation (48 atoms, 18 k-points, spin-polarised, 16 steps): 52 min on 32 vCPUs (AMD EPYC)"}, {"method": "SCAN", "program": "VASP 6.6.1", "values": {"formation energy": -0.891}, "volume_above_measured_percent": 3.6, "magnetic_order": "ferromagnetic, undecided"}, {"method": "r²SCAN+rVV10, corrected for spin–orbit coupling", "program": "our DFT code", "structure_from": "r²SCAN+rVV10", "spin_orbit_shift_from": {"formation energy": "r²SCAN+rVV10+SOC in our DFT code"}, "values": {"formation energy": -0.87}, "vCPU_hours": 40, "longest_run": "Our DFT code, r²SCAN+rVV10+SOC single point with band energies, with its SCF unconverged (48 atoms, 12 k-points, bands at 17 k-points): 99 min on 16 vCPUs (Intel Xeon)"}, {"method": "r²SCAN, corrected for spin–orbit coupling", "program": "our DFT code", "structure_from": "r²SCAN", "spin_orbit_shift_from": {"formation energy": "r²SCAN+SOC in our DFT code"}, "values": {"formation energy": -0.881}, "vCPU_hours": 40, "longest_run": "Our DFT code, r²SCAN+SOC single point with band energies, with its SCF unconverged (48 atoms, 12 k-points, bands at 16 k-points): 65 min on 16 vCPUs (Intel Xeon)"}], "hybrid functionals": [{"method": "HSE06", "program": "Our DFT code and perhaps", "notes": ["Elemental Ce has several states of the f electrons in HSE06, and we haven't checked that the lowest is found. So a formation energy is less sure than usual."], "values": {"formation energy": -0.892}, "volume_above_measured_percent": 9.4, "magnetic_order": "ferromagnetic", "vCPU_hours": 920, "longest_run": "Our DFT code, HSE06 relaxation, unfinished (48 atoms, 6 k-points, spin-polarised): 10 h on 32 vCPUs (AMD EPYC)", "notes_on_the_results": {"notes": ["Its formation energy is from hcp Tl (space group P6_3/mmc), distorted fcc Ce (space group I4/mmm, ferromagnetic in the lowest state that our search found in HSE06), black P (space group Cmce; measured enthalpies usually start from red P or else from white P, which lies higher) and orthorhombic S₈ (space group Fddd)."]}}, {"method": "HSEsol", "program": "Our DFT code and perhaps", "notes": ["Elemental Ce has several states of the f electrons in HSEsol, and we haven't checked that the lowest is found. So a formation energy is less sure than usual."], "values": {"formation energy": -0.887}, "volume_above_measured_percent": 1.2, "magnetic_order": "ferromagnetic", "vCPU_hours": 980, "longest_run": "Our DFT code, HSEsol relaxation, unfinished (48 atoms, 6 k-points, spin-polarised): 10 h on 32 vCPUs (AMD EPYC)", "notes_on_the_results": {"notes": ["Its formation energy is from hcp Tl (space group P6_3/mmc), fcc Ce (space group Fm-3m, ferromagnetic in the lowest state that our search found in HSEsol), black P (space group Cmce; measured enthalpies usually start from red P or else from white P, which lies higher) and orthorhombic S₈ (space group Fddd)."]}}, {"method": "PBE0", "program": "Our DFT code and perhaps", "notes": ["Elemental Ce has several states of the f electrons in PBE0, and we haven't checked that the lowest is found. So a formation energy is less sure than usual."], "values": {"formation energy": -0.907}, "volume_above_measured_percent": 8.7, "magnetic_order": "ferromagnetic", "vCPU_hours": 963, "longest_run": "Our DFT code, PBE0 relaxation, unfinished (48 atoms, 6 k-points, spin-polarised): 10 h on 32 vCPUs (AMD EPYC)", "notes_on_the_results": {"notes": ["Its formation energy is from hcp Tl (space group P6_3/mmc), double hcp Ce (space group P6_3/mmc, ferromagnetic in the lowest state that our search found in PBE0; PBE0 puts this form 16 meV per atom lower than fcc Ce), black P (space group Cmce; measured enthalpies usually start from red P or else from white P, which lies higher) and orthorhombic S₈ (space group Fddd)."]}}, {"method": "r²SCAN0", "program": "Our DFT code and perhaps", "notes": ["Elemental Ce has several states of the f electrons in r²SCAN0, and we haven't checked that the lowest is found. So a formation energy is less sure than usual."], "values": {"formation energy": -0.998}, "volume_above_measured_percent": 5.2, "magnetic_order": "ferromagnetic", "vCPU_hours": 798, "longest_run": "Our DFT code, r²SCAN0 relaxation, unfinished (48 atoms, 6 k-points, spin-polarised): 10 h on 32 vCPUs (Intel Xeon)", "notes_on_the_results": {"notes": ["Its formation energy is from hcp Tl (space group P6_3/mmc), distorted fcc Ce (space group I4/mmm, ferromagnetic in the lowest state that our search found in r²SCAN0), black P (space group Cmce; measured enthalpies usually start from red P or else from white P, which lies higher) and orthorhombic S₈ (space group Fddd)."]}}, {"method": "r²SCANh", "program": "our DFT code", "notes": ["Elemental Ce has several states of the f electrons in r²SCANh, and we haven't checked that the lowest is found. So a formation energy is less sure than usual."], "values": {"formation energy": -0.959}, "volume_above_measured_percent": 5.3, "magnetic_order": "ferromagnetic", "vCPU_hours": 341, "longest_run": "Our DFT code, r²SCANh relaxation (48 atoms, 6 k-points, spin-polarised, 5 steps): 1.7 h on 32 vCPUs (AMD EPYC)", "notes_on_the_results": {"notes": ["Its formation energy is from hcp Tl (space group P6_3/mmc), double hcp Ce (space group P6_3/mmc, ferrimagnetic in the lowest state that our search found in r²SCANh; r²SCANh puts this form 228 meV per atom lower than fcc Ce), black P (space group Cmce; measured enthalpies usually start from red P or else from white P, which lies higher) and orthorhombic S₈ (space group Fddd)."]}}, {"method": "HSE06, corrected for spin–orbit coupling", "program": "Our DFT code and perhaps", "structure_from": "HSE06", "spin_orbit_shift_from": {"formation energy": "r²SCAN+SOC in our DFT code"}, "notes": ["Elemental Ce has several states of the f electrons in HSE06, and we haven't checked that the lowest is found. So a formation energy is less sure than usual."], "values": {"formation energy": -0.863}, "vCPU_hours": 38, "longest_run": "Our DFT code, r²SCAN+SOC single point with band energies, with its SCF unconverged (48 atoms, 12 k-points, bands at 17 k-points): 57 min on 16 vCPUs (Intel Xeon)", "notes_on_the_results": {"notes": ["Its formation energy is from hcp Tl (space group P6_3/mmc), distorted fcc Ce (space group I4/mmm, ferromagnetic in the lowest state that our search found in HSE06), black P (space group Cmce; measured enthalpies usually start from red P or else from white P, which lies higher) and orthorhombic S₈ (space group Fddd)."]}}]}, "without_a_value": [{"methods": ["HSE06+D3 in our DFT code", "B3LYP in our DFT code", "BEEF-vdW in VASP", "LAK in VASP", "revTPSS in VASP"], "why": "It gave no result. It was stopped before it finished."}, {"methods": ["AM05 in VASP"], "why": "It ran, and gave no value of this that we count. Its report says: Elemental S couldn't be calculated in AM05, so there is no formation energy."}, {"methods": ["r²SCAN in ABINIT"], "why": "Our set-up doesn't run it."}, {"methods": ["r²SCAN-L in VASP"], "why": "It gave no result. The electrons did not reach self-consistency."}], "notes_on_the_results": {"notes_on_several_methods": [{"methods": ["LDA", "BLYP", "PBE", "PBEsol", "revPBE", "RPBE", "optB86b-vdW", "optB88-vdW", "PBE+D3", "rev-vdW-DF2", "revPBE+D3", "rVV10", "vdW-DF-cx", "vdW-DF2", "vdW-DF3-opt2", "MS2", "OFR2", "r²SCAN", "r²SCAN+D3", "r²SCAN+D4", "r²SCAN+rVV10", "SCAN", "r²SCAN+rVV10, corrected for spin–orbit coupling", "r²SCAN, corrected for spin–orbit coupling"], "note": "Its formation energy is from hcp Tl (space group P6_3/mmc), fcc Ce (space group Fm-3m), black P (space group Cmce; measured enthalpies usually start from red P or else from white P, which lies higher) and orthorhombic S₈ (space group Fddd)."}, {"methods": ["BLYP", "revPBE", "RPBE", "revPBE+D3"], "note": "Its relaxation moved far from the starting structure, so its bonding may differ from the real crystal's."}]}}